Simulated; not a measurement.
{"formula": "Ba2SrTe3", "space_group": "Immm", "property": "band gap under pressure", "method": {"name": "r²SCAN+rVV10, from cells of slightly less and more volume with the shape and atoms relaxed, at 0 K", "program": "dft", "known_error": "In our tests of r²SCAN on nine mostly stiff crystals without moments, the gap's dE/d ln V was on average 1.0 eV from the measured one and its dE/dP 7 meV per GPa, though a soft crystal's error per GPa can be many times that."}, "notes": ["The slopes leave out spin–orbit coupling, which can change them.", "The remaining notes are on the crystal's structure and ground state.", "The gap in r²SCAN+rVV10 is typically 20 to 30% too narrow, by our tests.", "With spin–orbit coupling a gap in r²SCAN+rVV10 is usually too narrow, so it needn't be nearer the real one than the gap without."], "values": {"gap_slope_with_pressure_meV_per_GPa": -63.3, "gap_slope_with_log_volume_eV": 2.13, "least_direct_gap_slope_with_log_volume_eV": 1.68, "hydrostatic_bulk_modulus_GPa": 33.6}, "structure": {"cell": {"a": 4.873, "b": 6.917, "c": 14.644}, "sites": [["Ba", "4i", 0, 0, 0.3322], ["Sr", "2a", 0, 0, 0], ["Te", "2d", 0.5, 0, 0.5], ["Te", "4j", 0.5, 0, 0.1593]], "relaxed_in": "r²SCAN+rVV10", "starting_structure": "a calculated one from the Alexandria database"}, "ground_state": {"method": "r²SCAN+rVV10", "program": "dft", "energy_above_hull_meV_per_atom": 11, "band_gap_eV": 1.94, "band_gap_with_spin_orbit_eV": 1.68, "magnetic_order": "none"}, "notes_on_the_results": {"notes": ["With 2% less and more volume (steps of 0.02 in ln V), and the shape and atoms relaxed, the pressure changes by +0.70 and −0.64 GPa, which is a bulk modulus of 33.6 GPa. Each 1% of volume changes a by 0.33%, b by 0.34% and c by 0.33%.", "The r²SCAN+rVV10 gap changes by −44 meV when squeezed and by +41 meV when stretched, so dE/d ln V is 2.13 eV and dE/dP is −63.3 meV per GPa.", "The least direct gap changes by −35 meV when squeezed and by +32 meV when stretched, so its dE/d ln V is 1.68 eV and its dE/dP is −50.1 meV per GPa."]}, "run_times": {"this_property": ["r²SCAN+rVV10 relaxation in a fixed cell, 6 runs (6 atoms, 160 k-points): from 5 s (1 step) to 11 s (3 steps) on 16 vCPUs (AMD EPYC), summing to 45 s.", "r²SCAN+rVV10 single point with band energies, 3 runs (6 atoms, 48 k-points, bands at 27 k-points): 11 to 12 s each on 4 vCPUs (AMD EPYC), summing to 34 s.", "Together these used 14 vCPU-minutes."]}}